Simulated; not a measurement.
{"material": "amorphous SiO₂/largely crystalline HfO₂ with an oxide layer of 75% Zr and 25% Ga", "family": "dipole layers between amorphous silica and largely crystalline hafnia", "design": {"dopant": "Ga", "codopant": "Zr", "share": 75}, "added_cations_1e14_per_cm2": {"Ga": 1.81, "Zr": 5.44}, "method": "Learned potentials made this structure. NEP89 quenched the two films, and PET-MAD relaxed them, and then, with every mass set to 25 u, melted the middle of the stack at 5000 K, held it at 3200 K for 4.5 ps, cooled it to 1400 K in 9 ps and then to 100 K, and relaxed it. r²SCAN at 500 eV (PAW, Γ point, dipole correction) then relaxed it for up to 12 steps, towards 0.12 eV/Å. Atoms tagged 0 stayed where the potentials put them, and those tagged 2 moved as one body. The undoped stacks' and crystalline oxides' values were calculated beforehand in the DFT code, with the same PAW files. A threshold shift is the vacuum step of a blank, which is the same stack with a layer of HfO₂, less this stack's.", "check_against_measurements": "This method missed its check: for six elements, differences between mean shifts were 0.32 V off, where 0.25 was allowed and predicting no change gives 0.44. That supports a large change's direction, and not its size. The other quantities are unchecked. No measured shift was compared for Ga. No measured shift was compared for Zr.", "limits": "There is no silicon channel, gate metal or fixed charge, and the layer was put at the interface by hand. The potentials have no explicit long-range electrostatics. PET-MAD's energies favour large dipoles more than r²SCAN's do, so it probably exaggerates differences between layers. The slab's free faces can set its gap. The melt's height is fixed by an assumed volume for each oxide, which the added thickness mostly repeats.", "note": "This is one small glass. Its step scatters from glass to glass by 0.6 to 1.2 V, depending on the layer, so only the mean of many is a prediction. A state's shares are as the DFT code divides it among the atoms, and another division would give other shares.", "zero_of_the_shifts": "The blank only adds HfO₂ to HfO₂, which should shift nothing, yet its vacuum step lies 0.26 ± 0.05 V from that of the stack with no layer, for an unknown cause. So the zero of these shifts is unsure by about that much, and those from the blank were mostly more negative than the measured ones. This layer's mean shift is negative from the blank and positive from the stack with no layer, so the calculation doesn't show which way it moves a threshold.", "threshold_shift_of_all_cells_V": {"mean": -0.152, "standard_error": 0.068, "cells": 128, "mean_from_the_stack_with_no_layer": 0.113}, "r2SCAN": {"vacuum_step_hafnia_less_silica_eV": -1.584, "slab_gap_eV": 4.186, "highest_filled_state_shares": {"Si": 0.0, "O": 0.95, "Hf": 0.05, "Ga": 0.0, "Zr": 0.0}, "lowest_empty_state_shares": {"Si": 0.0, "O": 0.36, "Hf": 0.22, "Ga": 0.0, "Zr": 0.41}, "threshold_shift_V": -0.11, "largest_force_left_eV_per_angstrom": 0.092, "dopants": {"Ga": {"effective_coordination_number": 3.98, "oxygen_bond_angstrom": 1.869, "share_of_its_oxygens_on_Si": 0.88, "share_of_its_oxygens_on_Hf": 0.25}, "Zr": {"effective_coordination_number": 5.07, "oxygen_bond_angstrom": 2.073, "share_of_its_oxygens_on_Si": 0.34, "share_of_its_oxygens_on_Hf": 0.66}}, "Si_O_Si_bridges": 40, "oxygens_on_one_Si": 16, "O_O_bonds": 0}, "structure_from_the_learned_potentials": {"cell_angstrom": [10.5, 10.5, 29.0], "elements": "Si O O O O O Si O O O O O Si Si O Si O O O Si O O O Si O Si Si Si O O Si Si O Si Si Si O O O Si Si O Si O O Si O O O O O Si O Si O O O O Si O Si O Si O O O O O O O O O O O O O O O Hf Hf O O O O O Hf Hf Hf Hf O O O O O O O Hf O Hf Hf O Hf O Hf Hf O O O O O Hf O O O O O O Hf O O O Hf O O Hf Hf O Hf O O Hf O Hf Hf O Hf O O O O O O Hf Hf O O Ga Zr O Zr O Zr O Zr Zr O O O O Zr Ga O O O O O O", "tags": "11011111001111111000010010000111011000100000100000101010101000101110011111122212122121211121221121222221222111211212211212111112221221221112221111111111111111111111111", "positions_angstrom": [[0.038, 1.585, 11.682], [1.242, 5.612, 13.145], [5.498, 1.942, 7.7], [3.584, 8.422, 12.747], [6.931, 6.166, 16.698], [3.381, 7.774, 10.114], [2.422, 6.696, 9.34], [2.476, 1.181, 14.071], [8.62, 5.064, 6.601], [3.021, 6.167, 7.907], [0.99, 10.19, 18.114], [9.36, 2.394, 12.447], [2.715, 8.553, 11.384], [7.814, 2.776, 12.071], [1.248, 7.839, 11.727], [7.834, 7.76, 12.947], [7.876, 4.134, 11.16], [2.45, 4.68, 5.698], [6.457, 4.384, 7.93], [3.416, 8.642, 6.162], [3.221, 0.674, 7.34], [8.223, 5.85, 9.185], [1.993, 8.897, 6.958], [6.089, 3.212, 6.878], [0.546, 2.991, 14.611], [8.752, 9.887, 7.223], [2.376, 6.126, 6.392], [6.188, 8.374, 7.713], [5.011, 3.895, 5.875], [3.751, 1.591, 9.766], [0.982, 6.148, 11.683], [3.861, 0.64, 11.05], [9.232, 0.253, 5.923], [8.454, 5.586, 10.777], [1.146, 1.525, 14.869], [0.744, 7.982, 7.484], [3.233, 3.182, 7.693], [9.786, 8.64, 7.395], [1.05, 7.522, 8.991], [7.53, 5.58, 7.717], [8.826, 3.444, 6.502], [0.48, 1.343, 7.541], [0.002, 1.269, 5.981], [3.533, 9.895, 5.131], [2.019, 5.631, 10.497], [3.462, 3.5, 6.094], [7.404, 2.807, 6.031], [4.726, 8.61, 7.095], [8.807, 0.345, 8.542], [3.287, 2.171, 5.187], [9.326, 7.961, 13.684], [3.953, 1.818, 8.242], [1.468, 2.329, 12.013], [2.821, 0.724, 5.734], [3.295, 3.697, 13.708], [9.991, 2.781, 5.574], [4.053, 1.723, 12.216], [9.069, 2.975, 8.044], [3.045, 8.273, 14.271], [6.768, 6.92, 7.295], [9.789, 1.638, 8.601], [0.836, 6.633, 6.554], [2.79, 2.362, 12.975], [7.237, 9.408, 7.049], [2.569, 10.142, 11.084], [10.337, 1.806, 10.078], [10.439, 10.493, 11.995], [3.229, 7.18, 5.481], [1.272, 0.677, 5.22], [7.727, 6.682, 11.747], [7.476, 9.183, 12.302], [6.447, 8.727, 9.266], [8.857, 5.312, 20.181], [7.083, 3.385, 16.747], [6.302, 8.392, 19.518], [10.006, 5.32, 23.819], [1.949, 5.326, 23.859], [7.517, 3.577, 22.051], [2.338, 8.719, 18.574], [0.801, 0.07, 23.439], [0.922, 8.721, 20.068], [10.043, 3.569, 21.862], [1.95, 8.819, 23.859], [4.129, 8.921, 15.326], [4.751, 5.332, 23.8], [10.311, 10.472, 19.872], [3.381, 8.824, 22.324], [10.341, 3.528, 19.82], [4.846, 3.642, 19.738], [8.901, 8.816, 20.141], [4.752, 1.831, 23.802], [3.506, 8.59, 20.136], [10.043, 7.071, 21.863], [4.792, 7.076, 21.842], [6.575, 0.399, 17.849], [6.256, 8.618, 16.727], [8.634, 5.327, 22.347], [4.974, 4.976, 15.532], [8.634, 1.827, 22.346], [0.801, 7.072, 23.441], [7.519, 7.079, 22.051], [6.042, 0.08, 23.434], [4.751, 8.829, 23.798], [2.308, 5.279, 18.241], [0.803, 3.571, 23.441], [2.263, 0.072, 22.041], [4.791, 3.575, 21.846], [1.233, 7.093, 18.114], [1.527, 8.726, 14.453], [3.554, 5.341, 20.081], [6.044, 3.578, 23.434], [5.989, 5.482, 19.37], [0.029, 0.329, 14.638], [7.191, 5.329, 23.863], [8.943, 1.869, 20.115], [2.266, 3.575, 22.044], [10.006, 8.828, 23.818], [10.17, 0.079, 16.632], [9.493, 5.382, 15.86], [1.953, 1.821, 23.858], [3.523, 10.451, 17.853], [6.044, 7.079, 23.431], [3.905, 7.02, 17.819], [0.903, 5.313, 19.805], [4.889, 7.13, 19.764], [10.485, 3.753, 16.363], [1.151, 3.508, 18.136], [3.382, 1.824, 22.327], [7.194, 1.831, 23.869], [7.515, 0.081, 22.052], [7.872, 1.944, 18.145], [7.191, 8.83, 23.864], [3.382, 5.326, 22.326], [7.653, 8.965, 18.276], [2.263, 7.074, 22.039], [8.633, 8.83, 22.345], [9.187, 3.761, 18.172], [1.766, 4.921, 16.208], [3.665, 1.984, 20.104], [4.79, 0.077, 21.845], [10.011, 1.821, 23.815], [10.042, 0.068, 21.86], [10.193, 7.025, 19.708], [5.062, 10.341, 16.59], [9.31, 1.867, 16.581], [8.969, 0.091, 18.346], [0.146, 9.302, 13.356], [7.613, 5.098, 18.304], [6.963, 3.075, 13.434], [5.917, 3.28, 15.14], [5.122, 10.188, 11.026], [5.124, 6.915, 15.965], [7.002, 7.255, 14.282], [6.991, 10.111, 10.658], [2.508, 1.8, 18.43], [3.349, 6.72, 14.715], [9.051, 8.93, 16.393], [1.442, 1.462, 16.466], [3.67, 3.556, 18.073], [8.526, 7.075, 15.742], [2.396, 5.11, 14.462], [1.0, 1.703, 19.826], [8.738, 7.032, 18.173], [10.021, 5.775, 11.13], [7.286, 1.54, 11.138], [6.675, 3.114, 19.236], [5.133, 1.501, 15.583]]}, "structure_after_r2SCAN": {"cell_angstrom": [10.5, 10.5, 29.0], "elements": "Si O O O O O Si O O O O O Si Si O Si O O O Si O O O Si O Si Si Si O O Si Si O Si Si Si O O O Si Si O Si O O Si O O O O O Si O Si O O O O Si O Si O Si O O O O O O O O O O O O O O O Hf Hf O O O O O Hf Hf Hf Hf O O O O O O O Hf O Hf Hf O Hf O Hf Hf O O O O O Hf O O O O O O Hf O O O Hf O O Hf Hf O Hf O O Hf O Hf Hf O Hf O O O O O O Hf Hf O O Ga Zr O Zr O Zr O Zr Zr O O O O Zr Ga O O O O O O", "tags": "11011111001111111000010010000111011000100000100000101010101000101110011111122212122121211121221121222221222111211212211212111112221221221112221111111111111111111111111", "positions_angstrom": [[0.002, 1.476, 11.668], [1.215, 5.494, 13.11], [5.498, 1.942, 7.7], [3.548, 8.304, 12.749], [6.823, 5.974, 16.667], [3.362, 7.713, 10.124], [2.398, 6.66, 9.334], [2.39, 1.025, 14.05], [8.62, 5.064, 6.601], [3.021, 6.167, 7.907], [0.899, 10.027, 18.115], [9.317, 2.259, 12.442], [2.692, 8.482, 11.39], [7.794, 2.686, 12.052], [1.218, 7.762, 11.72], [7.767, 7.649, 12.956], [7.888, 4.05, 11.156], [2.45, 4.68, 5.698], [6.457, 4.384, 7.93], [3.416, 8.642, 6.162], [3.221, 0.674, 7.34], [8.209, 5.821, 9.192], [1.993, 8.897, 6.958], [6.089, 3.212, 6.878], [0.447, 2.816, 14.61], [8.752, 9.887, 7.223], [2.376, 6.126, 6.392], [6.188, 8.374, 7.713], [5.011, 3.895, 5.875], [3.758, 1.528, 9.761], [0.954, 6.069, 11.663], [3.845, 0.574, 11.047], [9.232, 0.253, 5.923], [8.424, 5.518, 10.774], [1.055, 1.35, 14.849], [0.744, 7.982, 7.484], [3.233, 3.182, 7.693], [9.786, 8.64, 7.395], [1.036, 7.507, 8.99], [7.53, 5.58, 7.717], [8.826, 3.444, 6.502], [0.48, 1.343, 7.541], [0.002, 1.269, 5.981], [3.533, 9.895, 5.131], [1.979, 5.569, 10.463], [3.462, 3.5, 6.094], [7.404, 2.807, 6.031], [4.726, 8.61, 7.095], [8.807, 0.345, 8.542], [3.287, 2.171, 5.187], [9.266, 7.829, 13.673], [3.953, 1.818, 8.242], [1.424, 2.218, 12.012], [2.821, 0.724, 5.734], [3.212, 3.549, 13.75], [9.991, 2.781, 5.574], [4.007, 1.646, 12.227], [9.069, 2.975, 8.044], [2.98, 8.125, 14.257], [6.768, 6.92, 7.295], [9.789, 1.638, 8.601], [0.836, 6.633, 6.554], [2.725, 2.231, 12.989], [7.237, 9.408, 7.049], [2.555, 10.072, 11.097], [10.335, 1.771, 10.077], [10.41, 10.378, 11.96], [3.229, 7.18, 5.481], [1.272, 0.677, 5.22], [7.666, 6.596, 11.737], [7.412, 9.101, 12.358], [6.437, 8.7, 9.272], [8.7, 5.119, 20.159], [6.982, 3.212, 16.733], [6.164, 8.166, 19.488], [9.828, 5.107, 23.799], [1.77, 5.112, 23.838], [7.339, 3.364, 22.03], [2.216, 8.521, 18.551], [0.622, -0.143, 23.419], [0.777, 8.516, 20.042], [9.865, 3.356, 21.842], [1.772, 8.606, 23.838], [4.057, 8.758, 15.315], [4.572, 5.118, 23.78], [10.188, 10.269, 19.862], [3.203, 8.611, 22.304], [10.2, 3.329, 19.808], [4.696, 3.432, 19.718], [8.752, 8.62, 20.122], [4.574, 1.618, 23.782], [3.356, 8.366, 20.116], [9.864, 6.858, 21.842], [4.613, 6.863, 21.821], [6.467, 0.187, 17.861], [6.178, 8.43, 16.71], [8.456, 5.114, 22.326], [4.883, 4.796, 15.511], [8.455, 1.614, 22.326], [0.623, 6.859, 23.42], [7.341, 6.866, 22.03], [5.864, -0.134, 23.414], [4.572, 8.616, 23.778], [2.179, 5.084, 18.234], [0.624, 3.358, 23.421], [2.084, -0.142, 22.02], [4.612, 3.362, 21.825], [1.104, 6.899, 18.097], [1.462, 8.582, 14.423], [3.402, 5.125, 20.063], [5.865, 3.365, 23.413], [5.84, 5.257, 19.351], [-0.067, 0.156, 14.616], [7.012, 5.116, 23.843], [8.786, 1.68, 20.095], [2.087, 3.362, 22.023], [9.828, 8.615, 23.798], [10.069, -0.093, 16.621], [9.393, 5.208, 15.841], [1.774, 1.608, 23.838], [3.429, 10.251, 17.82], [5.865, 6.866, 23.41], [3.786, 6.819, 17.807], [0.757, 5.117, 19.788], [4.752, 6.915, 19.748], [10.362, 3.575, 16.352], [1.023, 3.31, 18.128], [3.204, 1.611, 22.306], [7.015, 1.618, 23.848], [7.337, -0.132, 22.032], [7.747, 1.747, 18.134], [7.012, 8.617, 23.844], [3.203, 5.113, 22.306], [7.53, 8.791, 18.281], [2.084, 6.861, 22.019], [8.455, 8.617, 22.324], [9.061, 3.582, 18.158], [1.654, 4.749, 16.2], [3.505, 1.778, 20.088], [4.612, -0.136, 21.825], [9.832, 1.608, 23.794], [9.863, -0.145, 21.839], [10.05, 6.822, 19.683], [4.974, 10.16, 16.568], [9.205, 1.689, 16.573], [8.87, -0.093, 18.33], [0.087, 9.16, 13.317], [7.464, 4.893, 18.277], [6.927, 2.95, 13.41], [5.838, 3.11, 15.108], [5.103, 10.12, 11.057], [5.036, 6.737, 15.951], [6.929, 7.115, 14.273], [6.972, 10.035, 10.696], [2.365, 1.593, 18.416], [3.266, 6.571, 14.706], [8.974, 8.75, 16.398], [1.345, 1.268, 16.44], [3.543, 3.338, 18.049], [8.434, 6.91, 15.756], [2.312, 4.968, 14.468], [0.847, 1.509, 19.82], [8.61, 6.843, 18.14], [9.985, 5.736, 11.126], [7.261, 1.473, 11.094], [6.512, 2.887, 19.207], [5.079, 1.321, 15.568]]}, "run_times": ["melt and quench of 2 cells with the learned potential PET-MAD, 64 runs (167 atoms): 3,161 to 8,061 s each on 4 vCPUs (AMD EPYC).", "r²SCAN relaxation, 128 runs (167 atoms): 102 to 1,540 s each on 16 vCPUs (AMD EPYC, Intel Xeon).", "HSE06 single point, 4 runs (167 atoms): 429 to 644 s each on 16 vCPUs (AMD EPYC)."]}